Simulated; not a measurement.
{"material": "amorphous Ta₅₂Ti₂₁Ge₂₀Hf₇ oxide", "nominal_atomic_percent": {"Ge": 6.13, "Hf": 2.15, "O": 69.33, "Ta": 15.95, "Ti": 6.44}, "how_its_cells_were_made": "The learned potential PET-MAD-S 1.6 cooled 6 melts of about 100 atoms (starting temperature 4000 to 4400 K) at 89 to 97 K/ps, with its pressure corrected to DFT's, to 45% of their starting temperature, and then to 300 K in a few ps. VASP, in r²SCAN+rVV10 without spin, then relaxed each glass's atoms and volume at 0 K. Springs kept the hot anions from pairing. So fast a quench leaves more disorder than a real glass has, and the composition may really crystallise or unmix.", "cell": "Number 4 of 5. One cell's values scatter about the glass's.", "atoms_in_the_cell": {"Ge": 6, "Hf": 3, "O": 70, "Ta": 16, "Ti": 6}, "structure": {"method": "A learned potential's quench, last relaxed in r²SCAN+rVV10 by our DFT code.", "cubic_cell_side_angstrom": 11.11, "positions_angstrom": {"Ge": [[8.62, 6.84, 7.13], [8.39, 9.46, 2.23], [0.29, 2.5, 8.4], [2.48, 3.29, 4.0], [3.64, 7.19, 1.72], [3.84, 9.12, 7.54]], "Hf": [[5.45, 5.0, 9.43], [8.85, 9.68, 5.15], [7.94, 3.87, 3.64]], "O": [[7.49, 8.16, 4.15], [4.15, 10.79, 10.27], [5.22, 6.57, 2.15], [0.2, 3.06, 6.75], [1.03, 0.92, 8.31], [3.67, 2.53, 5.09], [6.29, 3.66, 2.13], [2.16, 0.6, 5.51], [7.03, 3.78, 9.54], [6.75, 2.83, 5.14], [2.77, 8.84, 9.03], [6.18, 6.57, 10.33], [6.99, 0.88, 9.11], [5.17, 7.57, 4.67], [7.01, 9.76, 6.01], [0.02, 1.56, 0.88], [9.79, 5.65, 6.75], [1.33, 6.53, 9.9], [9.39, 8.34, 6.55], [5.43, 0.47, 4.85], [4.26, 9.75, 5.87], [2.16, 8.49, 6.66], [8.23, 5.67, 2.66], [8.49, 6.88, 8.85], [10.42, 0.9, 3.39], [4.49, 3.92, 10.8], [4.27, 1.51, 1.59], [7.97, 1.84, 3.08], [0.36, 4.87, 0.39], [1.3, 9.84, 3.4], [5.4, 9.5, 8.31], [4.77, 1.99, 7.16], [3.02, 5.93, 0.74], [1.79, 1.82, 3.19], [6.58, 5.31, 4.51], [0.36, 7.58, 4.86], [9.79, 8.19, 10.74], [6.96, 6.87, 6.66], [0.34, 7.96, 8.26], [10.76, 6.44, 2.58], [3.31, 10.94, 7.7], [3.67, 4.08, 2.99], [1.3, 3.6, 9.32], [7.42, 9.17, 10.02], [8.97, 10.78, 1.26], [1.35, 5.77, 6.95], [8.36, 2.06, 0.25], [2.37, 1.41, 10.42], [3.94, 8.62, 0.78], [9.74, 2.45, 8.94], [0.79, 10.12, 10.16], [9.55, 3.51, 2.13], [7.6, 8.07, 1.49], [5.7, 4.68, 7.41], [8.63, 0.57, 5.53], [2.52, 7.36, 3.06], [0.93, 8.21, 1.06], [2.39, 3.38, 0.93], [9.78, 9.08, 3.27], [10.91, 10.2, 5.66], [4.17, 5.0, 5.53], [7.43, 10.41, 3.51], [6.12, 10.68, 0.6], [9.52, 4.0, 4.78], [8.76, 5.78, 0.15], [1.21, 4.32, 4.48], [4.84, 9.85, 2.97], [3.34, 5.45, 9.07], [4.14, 7.25, 7.36], [2.44, 10.87, 1.35]], "Ta": [[9.4, 1.46, 1.72], [7.89, 7.39, 10.52], [0.43, 8.28, 10.33], [6.1, 10.48, 9.75], [0.73, 7.96, 3.0], [0.76, 0.19, 4.33], [2.29, 10.98, 9.35], [6.75, 6.7, 3.24], [1.87, 1.55, 1.13], [4.61, 3.34, 1.53], [5.17, 3.45, 6.05], [5.76, 9.46, 4.66], [9.97, 5.2, 1.41], [4.35, 10.44, 1.25], [2.14, 4.76, 10.61], [2.18, 6.84, 8.09]], "Ti": [[5.27, 6.37, 6.11], [8.06, 2.33, 9.62], [0.36, 8.5, 6.42], [3.9, 0.68, 6.05], [10.94, 4.54, 5.79], [7.24, 1.02, 4.58]]}}, "density": {"method": "The volume that VASP's r²SCAN+rVV10 gave after the learned potential's quench.", "known_error": "It was 4% from the measured density (root mean square) in 45 oxide glasses and dense films.", "g_per_cm3": 6.39}, "thermal_conductivity": {"method": "Calculated by the harmonic theory of Allen and Feldman, in r²SCAN+rVV10 without spin, by our plane-wave PAW DFT code. That relaxed the cell's atoms again at its volume, to 0.003 eV/Å, and found its force constants by perturbation theory, at 500 eV and Γ. They were interpolated to 4×4×4 wavevectors, with the long-ranged forces of the Born charges. A mode's diffusivity sums its couplings to the others by the heat flux, and we gave that sum's delta function a Gaussian's standard deviation of 1.1 meV, which is four spacings of the lower half of the modes. The modes have Bose–Einstein statistics, and the structure is frozen at every temperature. Anharmonicity, the long free paths of sound waves, any electrons' heat and a film's interfaces are left out.", "known_error": "It usually reads low, and it failed its check on films. For about 55 bulk oxide glasses at room temperature, it gave a median 0.8 of the measured value, and 0.65 to 1.1 for eight in ten. About a quarter of those were measured as diffusivities, which we multiplied by our own heat capacities. For 19 oxide and nitride films the median was 0.8 too, but that range was 0.5 to 1.6, and it predicted the changes between one laboratory's films no better than assuming none. In–Zn and In–Ga–Zn oxides read 0.45 to 0.75, and no oxide of Hf or Zr could be checked. Other temperatures are nearly unchecked, and the cold values can be much lower still, as Si₃N₄'s was at 100 K.", "at_300_k_w_per_m_k": 0.72, "along_x_y_and_z_at_300_k_w_per_m_k": [0.753, 0.738, 0.669], "by_temperature_w_per_m_k": {"100 K": 0.376, "150 K": 0.508, "200 K": 0.601, "250 K": 0.669, "300 K": 0.72, "400 K": 0.788, "500 K": 0.828, "600 K": 0.852}}, "dielectric_response": {"method": "Perturbation theory in r²SCAN+rVV10 by our DFT code, on a shifted 2×2×2 mesh, with the ions' part from the harmonic modes at Γ. One soft mode can dominate that part in a cell.", "known_error": "These weren't themselves checked against measurements. In 356 oxide cells both constants were a median 2% above those of a method in VASP, whose static constant erred by about 25% against measured oxides. That one was 1.6 to 1.8 times too high for five of nine films with much La or Zr, and only 0.4 to 0.6 of the four highest measured constants, those of Nb₂O₅, SrTa₂O₆, LaLuO₃ and a bismuth borate.", "electronic_dielectric_constant": 4.15, "static_dielectric_constant": 17.3, "mean_born_charges_e": {"Ge": 4.23, "Hf": 5.22, "O": -2.41, "Ta": 6.09, "Ti": 4.99}}, "notes_on_the_results": {"remarks": ["One melt gave no relaxation. The relaxation stalled."]}, "run_times": ["r²SCAN+rVV10 relaxation, perturbation theory with a field and Allen–Feldman sums in our DFT code (101 atoms): 631 s on 16 vCPUs (AMD EPYC)."]}